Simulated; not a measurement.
{"formula": "MgHg3Te4", "space_group": "P-43m", "property": "point defect", "of": {"defect": "Hg on Te's site"}, "method": {"name": "r²SCAN+rVV10 supercell at one k-point, searched from several starting structures in PBEsol, corrected for its size, and set against HSE06's band edges", "program": "VASP 6.6.1, with our DFT code for the band edges and the permittivity, and pydefect 0.10.1 for the correction", "known_error": "This sort of defect wasn't checked systematically, but donors' levels deeper than 0.1 eV were 0.4 eV from measured ones on average, and anion vacancies' 0.6 eV; formation energies were 0.5 eV off for Schottky and Frenkel pairs, nearly all in halides, and a like calculation of neutral oxygen vacancies was 0.8 eV off."}, "notes": ["Charges from +2 to −4 were calculated, in a supercell of 48 atoms whose images lie 11.3 Å apart. There, at one mean-value k-point, away from Γ, VASP relaxed 26 defect structures with PBEsol, and then, with r²SCAN+rVV10, the best at each charge that the defect held. A relaxation stops, often at its first step in the second functional, once it is predicted to gain under 4 meV more in the first or 8 meV in the second, and that gain is counted. One that runs out of steps may have up to 50 meV left. The size correction (after Kumagai and Oba) uses a static permittivity of 16.8, from our DFT code's perturbation theory with r²SCAN. That functional gives this crystal a direct gap of only 0.40 eV, so the permittivity is a rough one, from a coarse k-mesh that avoids the points of high symmetry.", "Only the nearest neighbours are listed, so longer bonds may be left out.", "The remaining notes are on the crystal's structure and ground state.", "The ground state's two gaps alone don't show whether spin–orbit coupling has inverted the bands.", "With spin–orbit coupling a gap in r²SCAN+rVV10 is usually too narrow, unless the bands are inverted, so it needn't be nearer the real one than the gap without."], "caution": "Some of these results are doubtful; see the notes after them.", "structure": {"cell": {"a": 6.504}, "sites": [["Mg", "1a", 0, 0, 0], ["Hg", "3c", 0, 0.5, 0.5], ["Te", "4e", 0.2473, 0.2473, 0.2473]], "relaxed_in": "r²SCAN+rVV10", "starting_structure": "a calculated one, made by putting other elements into a structure from the Materials Project or the Crystallography Open Database and relaxing it with the learned potential PET-OMat"}, "values": {"host_band_gap_eV": 0.77, "stable_charges": [2, 0], "transition_levels": [{"charges": "+2/0", "above_valence_band_eV": 0.53, "below_conduction_band_eV": 0.23}], "formation_energy_with_fermi_level_at_valence_band_top_eV": {"+2": 0.27, "0": 1.33, "-1": 2.72, "-2": 3.45}, "formation_energy_with_fermi_level_in_mid_gap_eV": 1.03, "growth_for_these_energies": {"favours_the_defect": "most", "chemical_potentials_from_elements_at_0_K_eV": {"Hg": 0.0, "Te": -0.32}, "in_equilibrium_with": ["the phases into which the crystal would decompose, in its place", "elemental Hg", "solid HgTe from the Materials Project"]}, "opposite_growth": {"chemical_potentials_from_elements_at_0_K_eV": {"Hg": -0.23, "Te": -0.09}, "in_equilibrium_with": ["the phases into which the crystal would decompose, in its place", "solid HgTe from the Materials Project", "solid MgTe from the Materials Project", "solid MgTe₂ from the Materials Project"], "adds_to_formation_energy_eV": 0.47}}, "ground_state": {"method": "r²SCAN+rVV10", "program": "our DFT code", "energy_above_hull_meV_per_atom": 13, "magnetic_order": "none"}, "notes_on_the_results": {"notes": ["Aligned by the mean electrostatic potential, HSE06's valence-band top lies 0.21 eV below r²SCAN+rVV10's, and its conduction-band bottom 0.19 eV above r²SCAN+rVV10's, whose gap is 0.36 eV with the supercell's settings. These values leave out spin–orbit coupling, which narrows the ground state's gap by 0.24 eV. Unless it is said below, a deep level stays put while those edges move, so its depth changes by that edge's shift.", "The level (+2/0) takes more than one electron at once (negative U), and there the charge +1 lies 0.22 eV higher by a hydrogen-like estimate. No negative state was found to be stable in the gap (though the crossing (0/−2) lies only 0.29 eV inside the conduction band).", "At a charge of 0, it has 3 Hg at 2.96 to 3.07 Å and 1 Mg at 3.20 Å, where Te had 1 Mg at 2.79 Å and 3 Hg at 2.83 Å, and lies 1.2 Å off the site, and one Hg atom has moved 1.7 Å off its site. At a charge of +2, it has 1 Mg at 2.93 Å and 2 Hg at 3.21 Å, where Te had 1 Mg at 2.79 Å and 3 Hg at 2.83 Å (of which 1 Hg is now 4.20 Å away), and lies 0.8 Å off the site.", "At a charge of −2 it or the atoms near it can rearrange, but the best such structure that was found misses being stable by 0.58 eV where it comes nearest: it has 3 Hg at 2.87 to 3.00 Å and 1 Te at 3.29 Å, where Te had 1 Mg at 2.79 Å and 3 Hg at 2.83 Å (of which 1 Mg is now 4.35 Å away), and lies 1.6 Å off the site, and 2 Hg atoms have moved 1.8 to 1.9 Å off their sites.", "These energies put the crystal 13 meV per atom above its competing phases of other formulas, which is within the functional's error, so it is taken as level with them, which narrows the chemical potentials' range or fixes them.", "With the Fermi level at the valence-band top, the formation energy is 5.23 eV at a charge of −3 and 6.59 eV at −4. By these runs those charges are never stable, and in a larger cell the defect may not keep them.", "Another form of this crystal is 1 meV per atom lower, so this one may be unstable to a distortion that this supercell can't hold.", "The remaining notes are on the crystal's structure and ground state.", "In r²SCAN+rVV10, a gap as narrow as this crystal's is often half the real one, or less."]}, "run_times": {"this_property": ["Our DFT code, r²SCAN single point, 2 runs (8 atoms): 5 s (32 k-points) and 10 s (128 k-points) on 4 vCPUs (Intel Xeon 6975P-C).", "Our DFT code, r²SCAN single point with band energies, 3 runs (8 atoms, 5×5×5 k-mesh): from 7 s (bands at 4 k-points) to 26 s (bands at 36 k-points) on 4 vCPUs, summing to 45 s.", "Our DFT code, HSE06 single point with band energies (8 atoms, 54 k-points, bands at 1 k-point): 41 s on 16 vCPUs (AMD EPYC).", "Our DFT code, r²SCAN DFPT permittivity and Born charges with their ground state (8 atoms, 32 k-points): 5.0 min on 4 vCPUs (Intel Xeon 6975P-C).", "Our DFT code, r²SCAN DFPT Γ-point phonons with their ground state (8 atoms, 32 k-points): 13 min on 4 vCPUs (Intel Xeon 6975P-C).", "pydefect, finite-size charge corrections, 29 runs: 2 to 3 s each on 4 vCPUs (AMD EPYC), summing to 75 s.", "Its runs, timed or not, include those on the perfect crystal, and any on an element, but not those behind its hull of competing phases."]}}